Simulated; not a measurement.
{"material": "amorphous SiO₂/largely crystalline HfO₂ with an oxide layer of 75% Te and 25% La", "family": "dipole layers between amorphous silica and largely crystalline hafnia", "design": {"dopant": "Te", "codopant": "La", "share": 25}, "added_cations_1e14_per_cm2": {"La": 1.81, "Te": 5.44}, "method": "Learned potentials made this structure. NEP89 quenched the two films, and PET-MAD relaxed them, and then, with every mass set to 25 u, melted the middle of the stack at 5000 K, held it at 3200 K for 4.5 ps, cooled it to 1400 K in 9 ps and then to 100 K, and relaxed it. r²SCAN at 500 eV (PAW, Γ point, dipole correction) then relaxed it for up to 12 steps, towards 0.12 eV/Å. Atoms tagged 0 stayed where the potentials put them, and those tagged 2 moved as one body. The undoped stacks' and crystalline oxides' values were calculated beforehand in the DFT code, with the same PAW files. A threshold shift is the vacuum step of a blank, which is the same stack with a layer of HfO₂, less this stack's.", "check_against_measurements": "This method missed its check: for six elements, differences between mean shifts were 0.32 V off, where 0.25 was allowed and predicting no change gives 0.44. That supports a large change's direction, and not its size. The other quantities are unchecked. No measured shift was compared for Te.", "limits": "There is no silicon channel, gate metal or fixed charge, and the layer was put at the interface by hand. The potentials have no explicit long-range electrostatics. PET-MAD's energies favour large dipoles more than r²SCAN's do, so it probably exaggerates differences between layers. The slab's free faces can set its gap. The melt's height is fixed by an assumed volume for each oxide, which the added thickness mostly repeats.", "note": "This is one small glass. Its step scatters from glass to glass by 0.6 to 1.2 V, depending on the layer, so only the mean of many is a prediction. A state's shares are as the DFT code divides it among the atoms, and another division would give other shares.", "zero_of_the_shifts": "The blank only adds HfO₂ to HfO₂, which should shift nothing, yet its vacuum step lies 0.26 ± 0.05 V from that of the stack with no layer, for an unknown cause. So the zero of these shifts is unsure by about that much, and those from the blank were mostly more negative than the measured ones.", "threshold_shift_of_all_cells_V": {"mean": -0.716, "standard_error": 0.081, "cells": 128, "mean_from_the_stack_with_no_layer": -0.451}, "r2SCAN": {"vacuum_step_hafnia_less_silica_eV": -1.48, "slab_gap_eV": 3.469, "highest_filled_state_shares": {"O": 0.91, "Si": 0.0, "Hf": 0.04, "Te": 0.04, "La": 0.01}, "lowest_empty_state_shares": {"O": 0.45, "Si": 0.01, "Hf": 0.04, "Te": 0.49, "La": 0.01}, "threshold_shift_V": -0.18, "largest_force_left_eV_per_angstrom": 0.085, "dopants": {"La": {"effective_coordination_number": 4.81, "oxygen_bond_angstrom": 2.394, "share_of_its_oxygens_on_Si": 0.27, "share_of_its_oxygens_on_Hf": 0.55}, "Te": {"effective_coordination_number": 3.39, "oxygen_bond_angstrom": 1.926, "share_of_its_oxygens_on_Si": 0.26, "share_of_its_oxygens_on_Hf": 0.53}}, "Si_O_Si_bridges": 44, "oxygens_on_one_Si": 8, "O_O_bonds": 0}, "structure_from_the_learned_potentials": {"cell_angstrom": [10.5, 10.5, 30.0], "elements": "O O O O O O Si O O O O Si O Si O O O O O O Si Si O O O Si O O Si Si O O Si O O O Si Si O O O Si O Si O Si O O O O O Si Si Si O O Si Si O Si O Si O Si O O O Si O O O Si O Hf Hf O O Hf O Hf Hf O O Hf O O Hf O O O O O Hf Hf Hf O O O O O O Hf O Hf O O O Hf O Hf O Hf Hf Hf O O Hf O O O O O O Hf O O O O O O O O Hf O O O Hf Hf O O Hf Hf O O O Te O O La Te O O O Te O O O O O O O O Te La Te Te O", "tags": "01110010100100101010101110010100001011001011010001100111001001001101110112221122112222222111111122212222122211122111112121111222112112212122211111111111111111111111111", "positions_angstrom": [[5.513, 0.102, 5.571], [9.735, 0.517, 9.802], [5.146, 10.39, 14.526], [6.284, 7.135, 10.362], [1.048, 9.253, 6.334], [4.401, 6.578, 8.459], [4.305, 3.739, 9.68], [0.268, 1.223, 5.529], [2.684, 9.634, 15.624], [9.171, 1.807, 7.516], [7.974, 6.078, 5.401], [3.482, 0.056, 14.614], [6.774, 4.021, 6.38], [9.333, 6.546, 8.143], [8.326, 10.437, 11.899], [2.059, 8.61, 8.648], [10.077, 8.648, 11.053], [5.366, 3.629, 8.461], [9.327, 6.547, 9.769], [2.837, 3.448, 9.021], [5.151, 7.665, 9.363], [8.251, 4.642, 6.18], [4.08, 5.17, 10.488], [8.047, 7.483, 12.087], [8.66, 3.789, 15.513], [6.03, 10.327, 8.585], [4.247, 4.987, 6.417], [6.436, 0.308, 10.06], [10.263, 1.562, 8.668], [2.502, 8.388, 10.18], [8.074, 7.434, 7.588], [4.642, 2.486, 6.162], [9.298, 1.867, 5.895], [9.106, 3.44, 5.458], [0.298, 0.408, 12.282], [2.879, 0.58, 6.07], [6.762, 0.144, 11.64], [2.749, 5.58, 11.355], [4.71, 0.629, 8.044], [7.489, 8.835, 5.474], [2.758, 3.873, 16.226], [4.408, 0.924, 6.454], [2.061, 6.957, 10.815], [1.872, 0.467, 11.884], [7.22, 0.104, 7.531], [4.756, 5.61, 13.581], [5.75, 8.758, 8.347], [9.016, 5.047, 7.569], [2.831, 7.26, 6.513], [2.091, 1.826, 11.047], [2.051, 9.696, 10.944], [1.318, 0.357, 6.45], [1.547, 7.996, 7.24], [1.69, 3.12, 10.156], [3.26, 5.684, 12.892], [1.658, 4.387, 11.173], [7.268, 7.373, 6.155], [4.265, 6.544, 6.837], [6.069, 9.256, 12.112], [5.257, 3.793, 6.848], [1.049, 0.831, 7.987], [6.475, 7.689, 11.886], [5.643, 7.14, 6.194], [7.098, 10.354, 5.919], [2.856, 0.315, 13.139], [4.105, 8.421, 10.315], [0.276, 7.023, 7.523], [9.76, 10.233, 11.224], [5.658, 6.783, 12.91], [0.267, 2.907, 9.42], [8.124, 0.929, 5.257], [9.445, 7.156, 11.287], [2.426, 7.005, 20.651], [0.439, 1.902, 24.312], [0.439, 7.157, 24.31], [5.692, 3.055, 24.734], [0.223, 0.142, 18.566], [7.912, 1.277, 20.657], [9.193, 8.307, 24.735], [9.19, 9.742, 23.206], [0.542, 0.16, 20.511], [9.101, 9.992, 21.074], [2.184, 8.305, 24.736], [7.439, 7.158, 24.315], [7.438, 0.653, 22.726], [3.938, 0.653, 22.723], [2.189, 4.491, 23.213], [5.69, 8.306, 24.743], [9.19, 5.864, 24.684], [5.771, 4.688, 21.067], [4.1, 3.302, 19.794], [6.939, 8.237, 19.14], [3.795, 1.461, 20.687], [3.678, 8.573, 20.336], [5.784, 10.065, 18.889], [9.612, 4.707, 21.146], [7.442, 3.379, 22.919], [3.939, 5.904, 22.728], [0.442, 5.896, 22.731], [0.351, 8.504, 19.925], [0.441, 3.37, 22.921], [3.938, 7.155, 24.315], [5.686, 0.615, 24.68], [2.188, 9.74, 23.205], [4.796, 2.75, 10.845], [0.439, 8.62, 22.912], [2.192, 5.863, 24.685], [5.691, 4.496, 23.209], [3.677, 0.272, 19.156], [6.115, 3.486, 19.191], [8.83, 7.158, 20.375], [5.689, 9.743, 23.211], [9.193, 4.493, 23.212], [0.314, 6.636, 20.73], [7.758, 0.999, 15.692], [0.525, 5.451, 19.169], [0.478, 3.5, 20.27], [5.322, 9.712, 20.973], [2.187, 3.052, 24.741], [7.858, 3.103, 19.854], [3.94, 3.378, 22.924], [8.715, 6.572, 15.037], [2.06, 4.485, 21.159], [6.918, 6.467, 20.412], [3.295, 5.494, 18.411], [9.188, 0.612, 24.679], [3.94, 8.626, 22.926], [0.438, 0.646, 22.727], [6.762, 2.934, 17.306], [9.833, 1.875, 20.609], [7.438, 5.905, 22.731], [1.186, 3.269, 18.277], [8.96, 8.872, 19.147], [9.19, 3.054, 24.738], [5.687, 5.864, 24.683], [1.838, 1.856, 20.544], [7.44, 1.909, 24.308], [3.772, 5.341, 20.492], [7.438, 8.627, 22.924], [2.188, 0.61, 24.677], [3.938, 1.905, 24.309], [9.34, 5.052, 13.887], [2.326, 9.867, 21.175], [0.627, 4.523, 14.516], [6.42, 1.538, 12.459], [5.75, 1.45, 15.545], [4.368, 8.522, 18.458], [0.784, 1.928, 15.612], [5.257, 6.839, 17.083], [8.519, 8.389, 15.519], [5.4, 0.548, 17.144], [6.438, 5.482, 18.716], [8.121, 3.893, 12.848], [6.527, 3.382, 11.798], [9.301, 8.311, 17.232], [5.876, 1.501, 20.061], [5.417, 4.12, 13.185], [3.511, 1.555, 15.357], [7.797, 0.154, 18.959], [6.763, 8.277, 16.076], [4.715, 5.793, 15.15], [5.01, 7.044, 20.627], [1.906, 3.106, 14.68], [2.047, 0.723, 17.302], [1.649, 4.978, 17.526], [8.561, 2.432, 16.737], [10.104, 6.141, 12.339]]}, "structure_after_r2SCAN": {"cell_angstrom": [10.5, 10.5, 30.0], "elements": "O O O O O O Si O O O O Si O Si O O O O O O Si Si O O O Si O O Si Si O O Si O O O Si Si O O O Si O Si O Si O O O O O Si Si Si O O Si Si O Si O Si O Si O O O Si O O O Si O Hf Hf O O Hf O Hf Hf O O Hf O O Hf O O O O O Hf Hf Hf O O O O O O Hf O Hf O O O Hf O Hf O Hf Hf Hf O O Hf O O O O O O Hf O O O O O O O O Hf O O O Hf Hf O O Hf Hf O O O Te O O La Te O O O Te O O O O O O O O Te La Te Te O", "tags": "01110010100100101010101110010100001011001011010001100111001001001101110112221122112222222111111122212222122211122111112121111222112112212122211111111111111111111111111", "positions_angstrom": [[5.513, 0.102, 5.571], [9.712, 0.528, 9.794], [5.09, 10.447, 14.468], [6.284, 7.134, 10.351], [1.048, 9.253, 6.334], [4.401, 6.578, 8.459], [4.303, 3.738, 9.679], [0.268, 1.223, 5.529], [2.611, 9.72, 15.581], [9.171, 1.807, 7.516], [7.974, 6.078, 5.401], [3.436, 0.129, 14.589], [6.774, 4.021, 6.38], [9.333, 6.546, 8.143], [8.307, 10.438, 11.903], [2.059, 8.61, 8.648], [10.065, 8.665, 11.043], [5.366, 3.629, 8.461], [9.321, 6.562, 9.76], [2.837, 3.448, 9.021], [5.148, 7.668, 9.361], [8.251, 4.642, 6.18], [4.067, 5.167, 10.489], [8.041, 7.491, 12.079], [8.622, 3.979, 15.586], [6.03, 10.327, 8.585], [4.247, 4.987, 6.417], [6.426, 0.299, 10.064], [10.263, 1.562, 8.668], [2.502, 8.396, 10.179], [8.074, 7.434, 7.588], [4.642, 2.486, 6.162], [9.298, 1.867, 5.895], [9.106, 3.44, 5.458], [0.277, 0.431, 12.258], [2.879, 0.58, 6.07], [6.74, 0.138, 11.647], [2.731, 5.586, 11.343], [4.71, 0.629, 8.044], [7.489, 8.835, 5.474], [2.676, 3.948, 16.152], [4.408, 0.924, 6.454], [2.053, 6.965, 10.799], [1.847, 0.489, 11.856], [7.22, 0.104, 7.531], [4.73, 5.601, 13.561], [5.75, 8.758, 8.347], [9.016, 5.047, 7.569], [2.831, 7.26, 6.513], [2.066, 1.833, 11.006], [2.051, 9.698, 10.952], [1.318, 0.357, 6.45], [1.547, 7.996, 7.24], [1.674, 3.135, 10.135], [3.23, 5.7, 12.883], [1.636, 4.399, 11.153], [7.268, 7.373, 6.155], [4.265, 6.544, 6.837], [6.058, 9.244, 12.121], [5.257, 3.793, 6.848], [1.049, 0.831, 7.987], [6.467, 7.682, 11.877], [5.643, 7.14, 6.194], [7.098, 10.354, 5.919], [2.82, 0.401, 13.118], [4.104, 8.422, 10.315], [0.276, 7.023, 7.523], [9.735, 10.245, 11.216], [5.658, 6.743, 12.874], [0.251, 2.923, 9.399], [8.124, 0.929, 5.257], [9.437, 7.172, 11.276], [2.334, 7.106, 20.546], [0.342, 2.022, 24.213], [0.342, 7.277, 24.211], [5.594, 3.175, 24.634], [0.08, 0.257, 18.49], [7.819, 1.385, 20.565], [9.096, 8.426, 24.636], [9.093, 9.862, 23.107], [0.447, 0.269, 20.422], [9.008, 10.101, 20.985], [2.087, 8.424, 24.637], [7.342, 7.278, 24.216], [7.341, 0.772, 22.626], [3.841, 0.772, 22.624], [2.092, 4.611, 23.114], [5.592, 8.426, 24.643], [9.092, 5.984, 24.584], [5.68, 4.796, 20.972], [4.002, 3.404, 19.72], [6.856, 8.339, 19.031], [3.7, 1.541, 20.576], [3.584, 8.66, 20.225], [5.697, 10.173, 18.785], [9.528, 4.818, 21.037], [7.345, 3.499, 22.82], [3.842, 6.024, 22.629], [0.345, 6.015, 22.631], [0.269, 8.618, 19.833], [0.344, 3.489, 22.822], [3.841, 7.275, 24.215], [5.589, 0.734, 24.581], [2.091, 9.86, 23.106], [4.794, 2.747, 10.839], [0.342, 8.739, 22.813], [2.095, 5.982, 24.586], [5.594, 4.615, 23.11], [3.599, 0.403, 19.007], [6.011, 3.59, 19.121], [8.746, 7.276, 20.289], [5.592, 9.863, 23.112], [9.096, 4.613, 23.113], [0.232, 6.736, 20.622], [7.742, 1.17, 15.596], [0.443, 5.562, 19.049], [0.386, 3.604, 20.152], [5.2, 9.829, 20.867], [2.09, 3.171, 24.642], [7.754, 3.216, 19.777], [3.842, 3.498, 22.825], [8.741, 6.683, 14.991], [1.955, 4.602, 21.058], [6.839, 6.578, 20.316], [3.202, 5.59, 18.31], [9.091, 0.732, 24.58], [3.843, 8.746, 22.826], [0.341, 0.765, 22.628], [6.654, 3.046, 17.232], [9.734, 1.986, 20.508], [7.341, 6.025, 22.632], [1.084, 3.386, 18.153], [8.879, 8.986, 19.052], [9.092, 3.174, 24.639], [5.59, 5.984, 24.584], [1.743, 1.962, 20.403], [7.342, 2.029, 24.209], [3.672, 5.442, 20.39], [7.341, 8.746, 22.825], [2.091, 0.73, 24.578], [3.841, 2.025, 24.21], [9.293, 5.113, 13.879], [2.257, 9.998, 21.067], [0.581, 4.564, 14.45], [6.404, 1.536, 12.462], [5.704, 1.527, 15.431], [4.289, 8.626, 18.359], [0.749, 1.99, 15.471], [5.253, 6.937, 17.015], [8.481, 8.492, 15.418], [5.42, 0.637, 17.036], [6.394, 5.575, 18.635], [8.043, 3.918, 12.906], [6.501, 3.376, 11.815], [9.237, 8.436, 17.135], [5.783, 1.605, 19.975], [5.35, 4.098, 13.168], [3.483, 1.63, 15.327], [7.707, 0.259, 18.882], [6.728, 8.362, 15.941], [4.688, 5.815, 15.124], [4.92, 7.144, 20.517], [1.882, 3.18, 14.593], [1.905, 0.816, 17.219], [1.567, 5.09, 17.412], [8.454, 2.569, 16.727], [10.092, 6.142, 12.308]]}, "run_times": ["melt and quench of 2 cells with the learned potential PET-MAD, 64 runs (167 atoms): 2,096 to 5,328 s each on 4 vCPUs (AMD EPYC, Intel Xeon).", "r²SCAN relaxation, 128 runs (167 atoms): 142 to 1,165 s each on 16 vCPUs (AMD EPYC, Intel Xeon).", "HSE06 single point, 4 runs (167 atoms): 651 to 1,505 s each on 16 vCPUs (AMD EPYC, Intel Xeon)."]}